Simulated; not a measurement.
{"formula": "Y6IrBi2", "space_group": "P-62m", "property": "Bader charges", "method": {"name": "r²SCAN+rVV10, with Bader's analysis of the density", "program": "our DFT code", "known_error": "In our tests on over 100 crystals, our DFT code's and VASP's mean charges of an element differed by 0.01 e in the median, and by about 0.3 e at most, in perchlorates, where our DFT code's match a calculation with all the electrons."}, "notes": ["A Bader charge is not an oxidation state: in a salt it's usually smaller, and in an alloy it also counts how the atoms share the space.", "Our own script averages the atoms' charges, and gives any maximum of the density on a bond between two like atoms of a non-metal or metalloid to those atoms.", "Electrons between the atoms, as in an electride, count as an atom's unless the density has a maximum there.", "The values leave out spin–orbit coupling.", "The remaining notes are on the crystal's structure and ground state.", "r²SCAN+rVV10 can give a metal moments that are too large, or that the real one lacks, and can choose the wrong order."], "structure": {"cell": {"a": 8.343, "c": 4.17}, "sites": [["Y", "3f", 0.3947, 0, 0], ["Y", "3g", 0.7623, 0, 0.5], ["Ir", "1a", 0, 0, 0], ["Bi", "2d", "1/3", "2/3", 0.5]], "relaxed_in": "r²SCAN+rVV10", "starting_structure": "a calculated one from the Alexandria database"}, "values": {"mean_charges_e": {"Y": 1.32, "Ir": -3.65, "Bi": -2.13}, "mean_basin_volumes_Å3": {"Y": 19.9, "Ir": 43.2, "Bi": 44.5}}, "ground_state": {"method": "r²SCAN+rVV10", "program": "our DFT code", "energy_above_hull_meV_per_atom": 18, "magnetic_order": "ferromagnetic"}, "run_times": {"this_property": ["Our DFT code, r²SCAN+rVV10 single point with Bader charges (9 atoms, 432 k-points, spin-polarised): 51 s on 16 vCPUs (AMD EPYC)."]}}